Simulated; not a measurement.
{"formula": "HfZrC", "space_group": "C2/m", "property": "optical response and colour of a metal", "method": {"name": "r²SCAN", "program": "dft", "known_error": "In our tests on 21 metals, its reflectance near 633 nm missed the measured one by 4 percentage points in the median, but by 19 to 28 in copper, TiN and AuAl₂, and in an earlier test by 38 in VN."}, "notes": ["The spectrum is that of independent particles, without local fields or spin–orbit coupling. The free electrons' damping isn't calculated, but taken as 0.1 eV. The transitions between bands are smeared by 0.1 eV, and their lifetimes, which would smooth peaks and dips, are left out.", "A reflectance is a flat surface's at normal incidence, and the colour is that of its mirror reflection in daylight. They and ε are means over polarisations. The film is free-standing and has that mean ε, and the sunlight is AM1.5G. The sphere is far smaller than the wavelength, and a value for a range is a mean over photon energy. The dip is the lowest clear local minimum from 390 to 750 nm, and its place is only rough.", "The lowest plasmon is taken as the first energy at which ε₁ rises through zero with an ε₂ under 2, or under 5 if that zero is sharp. The strongest peak of energy loss can lie far higher. Over 8 eV ε₁ often grazes zero, so the plasmon can be many eV wide, and another zero could have counted. Its energy hasn't been tested against measurement."], "values": {"unscreened_plasma_energy_of_free_electrons_eV": 3.45, "least_unscreened_plasma_energy_over_polarisations_eV": 2.48, "polarisation_of_plasmon_and_onset": "in the direction in which the crystal conducts best", "lowest_plasmon_eV": 16.7, "interband_onset_eV": null, "reflectance_percent": {"450 nm": 34, "550 nm": 34, "633 nm": 43, "650 nm": 42}, "permittivity_at_633_nm": {"ε1": 2.8, "ε2": 13}, "dip_in_reflectance": {"wavelength_nm": 510, "reflectance_percent": 30}, "interband_ε2": {"0.5 eV": 34, "0.75 eV": 30, "1 eV": 26, "1.25 eV": 16, "1.5 eV": 10, "2 eV": 13, "3 eV": 13, "5 eV": 9.6}, "colour_CIELAB": {"L*": 67, "a*": 10, "b*": 2, "C*": 10}, "sunlight_absorbed_by_an_opaque_piece_percent": 53, "daylight_through_a_10_nm_film_percent": 44, "width_of_hyperbolic_range_eV": 0.0, "absorption_of_a_small_sphere_in_water_um2_per_um3": {"400 to 700 nm": 15, "700 to 1350 nm": 8.8}, "mean_interband_ε2_from_800_to_2500_nm": 23}, "structure": {"cell": {"a": 12.069, "b": 3.295, "c": 5.744, "beta": 116.97}, "sites": [["Hf", "4i", 0.1339, 0, 0.473], ["Zr", "4i", 0.3686, 0, 0.0307], ["C", "4i", 0.2508, 0, 0.2547]], "relaxed_in": "r²SCAN", "starting_structure": "a calculated one from the Alexandria database"}, "ground_state": {"method": "r²SCAN", "program": "dft", "energy_above_hull_meV_per_atom": 58, "magnetic_order": "none"}, "notes_on_the_results": {"notes": ["The free electrons' plasma energy is 3.45 eV (4.1 at 3° from c, 3.6 along b and 2.5 nearly perpendicular to the bc plane). The plasmon is given for light polarised in the direction in which the crystal conducts best. That polarisation's ε₁ first rises through zero at 1.50 eV, but with an ε₂ of 10 that is too damped to count as a plasmon. The lowest zero that is sharp, or has little loss, is the plasmon at 16.70 eV.", "Up to 8 eV, the mean ε₂ of the transitions between bands has local peaks of 14 at 3.2 eV and 7.4 at 7.3 eV. For light polarised in the direction in which the crystal conducts best, the ε₂ of the transitions between bands is already over 1 at 0.3 eV, the lowest energy that is looked at, so no onset is given. A clear window, in which it stays under 1 just above the plasmon, is looked for only where the plasmon lies under 5 eV.", "At 633 nm, depending on the polarisation, the reflectance runs from 39 to 46%, a contrast of 7 points.", "Between 0.5 and 5 eV, a small sphere of it in water absorbs with its most prominent peak at 2.21 eV, where its cross-section for each volume is 19 μm² per μm³ and ε is 0.75 + 9.9i for the polarisation that absorbs most. By 5 eV that cross-section has risen further, to 41. The sphere's plasmon needs ε₁ near −3.5 and a small ε₂.", "From 5.95 eV to 6.94 eV, ε₁ is negative for one polarisation and positive for another, and that is the widest of several such stretches. But to count as hyperbolic it has to be larger in size than ε₂ in both, and no such range is 0.05 eV wide. Within that stretch it comes nearest at 6.38 eV, where ε is −1.4 + 5.8i along b and 1.7 + 7.5i nearly perpendicular to the bc plane."]}, "run_times": {"this_property": ["r²SCAN single point with independent-particle optics (6 atoms, 648 k-points, 324-point k-mesh for the optics, 94 bands, k·p interpolation between the k-points): 97 s on 4 vCPUs (AMD EPYC)."]}}